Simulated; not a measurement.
{"formula": "CuAlTeSe", "space_group": "Cc", "property": "point defect", "of": {"defect": "Se vacancy"}, "method": {"name": "HSE06 supercell at one k-point, with the atoms held where r²SCAN left them after a search in PBEsol, and corrected for its size", "program": "VASP 6.6.1, with our DFT code for the band gap and the permittivities, and pydefect 0.10.1 for the correction", "known_error": "Seven anion vacancies' levels were 0.5 eV from measured ones on average."}, "notes": ["Charges from +2 to −4 were calculated, in a supercell of 48 atoms whose images lie 10.8 Å apart. There, at one mean-value k-point, away from Γ, VASP relaxed 20 defect structures with PBEsol, and then, with r²SCAN, the best at each charge that the defect held. A relaxation stops, often at its first step in the second functional, once it is predicted to gain under 4 meV more in the first or 8 meV in the second, and that gain is counted. One that runs out of steps may have up to 50 meV left. The size correction (after Kumagai and Oba) uses a static permittivity of 9.6 to 9.9 by axis.", "Only the nearest neighbours are listed, so longer bonds may be left out.", "The remaining notes are on the crystal's structure and ground state.", "r²SCAN puts Cu's and Ag's filled d levels too high, so such a compound's gap is typically 0.6 to 1.1 eV too narrow, and can close."], "values": {"host_band_gap_eV": 2.16, "stable_charges": [2, 0, -1, -2], "transition_levels": [{"charges": "+2/0", "above_valence_band_eV": 0.34, "below_conduction_band_eV": 1.82}, {"charges": "0/-1", "above_valence_band_eV": 1.09, "below_conduction_band_eV": 1.07}, {"charges": "-1/-2", "above_valence_band_eV": 1.61, "below_conduction_band_eV": 0.55}]}, "structure": {"cell": {"a": 8.228, "b": 8.225, "c": 7.037, "beta": 124.99}, "sites": [["Cu", "4a", 0, 0.1375, 0], ["Al", "4a", 0.0245, 0.3869, 0.499], ["Te", "4a", 0.1355, 0.1218, 0.7498], ["Se", "4a", 0.1385, 0.3758, 0.2491]], "relaxed_in": "r²SCAN", "starting_structure": "a calculated one from the Open Quantum Materials Database"}, "ground_state": {"method": "r²SCAN", "program": "our DFT code", "energy_above_hull_meV_per_atom": 16, "magnetic_order": "none"}, "notes_on_the_results": {"notes": ["VASP then ran HSE06 on five of the defect's structures and on the perfect cell, with the atoms held. Those are the states that were stable in r²SCAN or might become so, and the hybrid hasn't tested any other charge. The valence-band top is the perfect cell's highest level, moved by r²SCAN's step from its k-point to the true top, and the gap of 2.2 eV is HSE06's by our DFT code. These values leave out spin–orbit coupling, which narrows the ground state's gap by 0.05 eV.", "As the Fermi level rises through the gap, the defect's charge goes from +2 to 0, then −1, then −2. (+2/0) lies 0.34 eV above the valence-band top and 1.82 eV below the conduction-band bottom. It takes more than one electron at once (negative U), and there the charge +1 lies 0.72 eV higher. (0/−1) lies 1.09 eV above the valence-band top and 1.07 eV below the conduction-band bottom. (−1/−2) lies 1.61 eV above the valence-band top and 0.55 eV below the conduction-band bottom.", "Counting from the valence-band top, the study from r²SCAN's energies, in the same gap, has (+2/0) at 0.22 eV; (0/−1) at 1.18 eV; (−1/−2) at 1.69 eV.", "At a charge of +2, one Al atom nearby moves 1.1 Å away from the site, and then has 1 Se at 2.32 Å, 2 Te at 2.56 Å and 1 Cu at 2.78 Å, while one other Al atom moves 0.9 Å away from the site. At a charge of 0, one Cu atom nearby moves 1.2 Å towards the site, and then has 1 Cu at 2.48 Å, 2 Al at 2.66 Å and 2 Te at 2.78 to 2.98 Å, while one other Cu atom moves 0.9 Å towards the site. At a charge of −1, with one unpaired electron and 64% of the atoms' spin on two Al, two Cu and one Te, one Cu atom nearby moves 1.4 Å towards the site, and then has 1 Cu at 2.43 Å, 2 Al at 2.48 to 2.54 Å and 1 Te at 2.77 Å, while one other Cu atom moves 1.0 Å towards the site. At a charge of −2, one Cu atom nearby moves 1.7 Å towards the site, and then has 2 Al at 2.33 to 2.42 Å and 1 Cu at 2.46 Å, while one other Cu atom moves 0.9 Å towards the site."]}, "run_times": {"this_property": ["Our DFT code, r²SCAN single point (8 atoms, 60 k-points): 10 s on 4 vCPUs (Intel Xeon).", "Our DFT code, HSE06 single point with band energies (8 atoms, 60 k-points, bands at 3 k-points): 89 s on 16 vCPUs (Intel Xeon).", "Our DFT code, r²SCAN single point with band energies (8 atoms, 100 k-points, bands at 4 k-points): 20 s on 4 vCPUs (Intel Xeon).", "Our DFT code, r²SCAN DFPT Γ-point phonons, permittivity and Born charges with their ground state (8 atoms, 75 k-points, 320-point k-mesh for the density and further k-points of its own for the field's response): 83 s on 16 vCPUs (AMD EPYC).", "pydefect, finite-size charge corrections, 26 runs: 2 to 3 s each on 4 vCPUs, summing to 57 s.", "Its runs, timed or not, include those on the perfect crystal, and the semilocal search for the defect's structures."]}}